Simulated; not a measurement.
{"formula": "K2La2US6", "space_group": "C2/m", "property": "refractive index and optical absorption", "method": {"name": "r²SCAN+rVV10 by independent particles, moved to HSE06's gap, without excitons, local fields, phonons or spin–orbit coupling", "program": "dft", "known_error": "We have no test on magnets, and in our tests on 54 other crystals with direct gaps over 1.2 eV, it missed the refractive index measured below the gap by 3% on average."}, "notes": ["Spin–orbit coupling, which is left out, splits a partly filled f shell, and may change the gap and this spectrum markedly.", "The onsets share the error of HSE06's gap. We have no test on such magnets, and in our tests on four magnetic dioxides of actinides HSE06 missed the measured gap by 0.3 eV on average.", "The remaining notes are on the crystal's structure and ground state.", "A partly filled 5f shell has several states in r²SCAN, and a calculation can end in one that is up to 0.1 eV per atom above the lowest, with another gap and another ranking of the magnetic orders.", "The ground state's moments on uranium are the spins alone, without the orbital moments that spin–orbit coupling brings. The real moments on uranium, and their order, may be quite different, or they may vanish.", "r²SCAN puts the filled 5f levels of uranium too high and the empty ones too low, so the real gap may be much wider than r²SCAN's.", "With spin–orbit coupling a gap in r²SCAN+rVV10 is usually too narrow, so it needn't be nearer the real one than the gap without.", "r²SCAN+rVV10 can choose the wrong magnetic order, or give one to a crystal that really has none."], "caution": "Some of these results are doubtful; see the notes after them.", "values": {"refractive_index_at_long_wavelengths": 2.04, "electronic_permittivity": 4.15, "refractive_index_at_589_nm": 2.11, "refractive_index_at_589_nm_by_polarisation": {"perpendicular to the ab plane": 1.98, "at 12° from a": 2.16, "at 12° from b": 2.17}, "birefringence_at_long_wavelengths": 0.16, "birefringence_at_589_nm": 0.188, "abbe_number": 20, "onset_of_direct_absorption_at_1_per_μm_eV": 3.54, "onset_above_band_gap_eV": 0.73, "onset_of_direct_absorption_at_10_per_μm_eV": 4.53, "direct_absorption_at_589_nm_per_μm": 0, "efficiency_of_an_ideal_solar_cell_0.5_μm_thick_by_direct_absorption_percent": 2.4}, "structure": {"cell": {"a": 7.31, "b": 12.549, "c": 7.687, "beta": 108.55}, "sites": [["K", "4g", 0, 0.17, 0], ["La", "4h", 0, 0.3345, 0.5], ["U", "2c", 0, 0, 0.5], ["S", "4i", 0.2428, 0, 0.298], ["S", "8j", 0.2247, 0.1608, 0.702]], "relaxed_in": "r²SCAN+rVV10", "starting_structure": "a calculated one from the Alexandria database"}, "ground_state": {"method": "r²SCAN+rVV10", "program": "dft", "energy_above_hull_meV_per_atom": 61, "magnetic_order": "antiferromagnetic", "kind_of_order_is_decided_in_this_method": false}, "notes_on_the_results": {"notes": ["Every transition is moved up by 1.85 eV, which makes the least direct gap 2.83 eV, as in HSE06. That is also its band gap, to within 0.02 eV.", "The transition across r²SCAN+rVV10's least direct gap is forbidden or nearly so: its Kane energy 2|p|²/m is under 0.01 eV. The first transition at that point whose mean Kane energy is 1 eV or more lies 2.53 eV higher.", "Direct absorption that is under 1 per μm, but can still matter in a thick piece, begins at the least direct gap of 2.83 eV.", "Some polarisation reaches 1 per μm at 2.85 eV, but from 3.28 to 3.52 eV none does, and only at 3.60 eV do they all. The first polarisation lies at 26° from a and the last at 20° from c, 83° apart. In between, the strongest absorption falls back to 0.00 per μm, at 3.45 eV.", "Up to 10 eV, the mean ε₂, smoothed by 0.1 eV, has peaks of 5.2 at 6.7 eV and 6.7 at 8.6 eV.", "Sunlight (AM1.5G) offers 3.0 mA/cm² above the band gap of 2.81 eV, of which a film 500 nm thick on a mirror, with no reflection at its front, absorbs 1.0. With only the radiative loss of a perfect absorber with that gap, a film's efficiency would be 2.4%. That is as uncertain as the absorption near the edge.", "The shift exceeds the gap that it corrects, so the strength of the absorption near the edge is uncertain. Where that absorption is strong, the index is uncertain too, even at long wavelengths. In a magnet one shift for all transitions is crude, and those within an ion's own shell, which colour many such crystals, are missing. Its magnetic order, with its orbitals, has less symmetry than the given structure, and so adds to any difference between polarisations. Domains, or warmth, would average that part out. With uranium, spin–orbit coupling could lower the edge by anything from almost nothing to about 1.2 eV, and no value from this spectrum is corrected for that. If p, d or f levels of uranium form a band edge, spin–orbit coupling mixes them, which can brighten a weak or forbidden transition, though not one that parity forbids, and can shrink the spread between polarisations. r²SCAN+rVV10 misplaces the f levels of La and uranium, so the transitions from or to them are unreliable.", "A weaker band lies below the main absorption, and the onset at 1 per μm may be either's.", "The remaining notes are on the crystal's structure and ground state.", "The magnetic order is undecided, since the lowest states are too close to rank with confidence.", "The gap depends on the order: in r²SCAN+rVV10 and on the same k-points, another state, with a net moment of 2.0 μB per formula unit, has a gap that is 0.10 eV narrower.", "In its magnetic order, a distortion strains the crystal by up to 0.2%, which is averaged out in the structure that is given."]}, "run_times": {"this_property": ["HSE06 single point with band energies, 2 runs (22 atoms, 12 k-points, bands at 6 k-points, spin-polarised): 17 to 29 min each on 32 vCPUs (Intel Xeon).", "PBEsol+U single point, with its SCF unconverged (22 atoms, 4 k-points, spin-polarised): 67 s on 4 vCPUs (Intel Xeon).", "PBEsol+U single point, 2 runs (22 atoms, 4 k-points, spin-polarised): 8 s to 3.6 min each on 4 vCPUs.", "PBEsol+U search for the lowest filling of the orbitals (22 atoms, 4 k-points, spin-polarised, light settings): 4.7 min on 4 vCPUs (Intel Xeon).", "r²SCAN+rVV10 single point with independent-particle optics, with its SCF unconverged (22 atoms, 60 k-points, 189 empty bands, spin-polarised): 5.2 min on 16 vCPUs (Intel Xeon).", "r²SCAN+rVV10 single point with independent-particle optics (22 atoms, 60 k-points, 189 empty bands, k·p interpolation between the k-points, spin-polarised): 30 min on 32 vCPUs (AMD EPYC).", "r²SCAN+rVV10 single point with independent-particle optics (22 atoms, 60 k-points, 1 k-point for the optics, 107 empty bands, spin-polarised): 16 min on 16 vCPUs (Intel Xeon).", "Together these used 47 vCPU-hours."]}}